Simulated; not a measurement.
{"formula": "Mg2RhSi", "space_group": "P6_3/mmc", "property": "electric field gradients and quadrupole couplings", "method": {"name": "r²SCAN", "program": "dft", "known_error": "In our tests on 74 crystals, 83 quadrupole couplings of various elements lay typically 10% from the measured ones, and within 25% four times in five, though small ones can be far off."}, "notes": ["The gradients are for atoms at rest. Vzz is the tensor's principal value of largest size. A coupling is the size of eQVzz/h, for the isotope's tabulated quadrupole moment Q (Stone, IAEA, INDC(NDS)-0833, 2021)."], "caution": "Some of these results are doubtful; see the notes after them.", "values": {"sites": {"Mg": {"Vzz_1e21_V_per_m2": -0.05, "asymmetry": 0.0, "Vzz_axis": "along c (along its bonds to Mg and Rh)", "isotope": "25Mg", "quadrupole_coupling_size_MHz": 0.264, "highest_NQR_line_MHz": 0.079}, "Rh": {"Vzz_1e21_V_per_m2": -0.69, "asymmetry": 0.0}, "Si": {"Vzz_1e21_V_per_m2": 6.92, "asymmetry": 0.0}}}, "structure": {"cell": {"a": 4.166, "c": 8.872}, "sites": [["Mg", "4f", "1/3", "2/3", 0.5858], ["Rh", "2c", "1/3", "2/3", 0.25], ["Si", "2b", 0, 0, 0.25]], "relaxed_in": "r²SCAN", "starting_structure": "a calculated one from the Open Quantum Materials Database"}, "ground_state": {"method": "r²SCAN", "program": "dft", "energy_above_hull_meV_per_atom": 0, "magnetic_order": "none"}, "notes_on_the_results": {"notes": ["At Rh and Si, a coarser mesh of k-points may change the gradient by up to a quarter, or by 0.04 × 10²¹ V/m² where it is small."]}, "run_times": {"this_property": ["r²SCAN single point with electric field gradients (8 atoms, 4,000 k-points): 8 s on 16 vCPUs (AMD EPYC).", "r²SCAN single point with electric field gradients (8 atoms, 1,575 k-points): 11 s on 4 vCPUs (AMD EPYC).", "Together these used 2.9 vCPU-minutes."]}}